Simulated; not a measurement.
{"formula": "NaLi2AsI6", "space_group": "R3", "property": "effective masses", "method": {"name": "r²SCAN+rVV10 without spin–orbit coupling or phonons, as the bare bands' conductivity masses, averaged over each edge's carriers at 300 K", "program": "The DFT code and BoltzTraP2 26.3.1"}, "notes": ["A carrier's mass is the harmonic mean over directions.", "The distance to the next band is the least at one k-point, among the states within 0.1 eV of the edge.", "Spin–orbit coupling on its heavy atoms can change the masses markedly.", "Coordinates of k are in the reciprocal axes of the conventional cell.", "The remaining notes are on the crystal's structure and ground state.", "The gap of a halide in r²SCAN+rVV10 is typically 25 to 35% too narrow, by our tests.", "With spin–orbit coupling a gap in r²SCAN+rVV10 is usually too narrow, so it needn't be nearer the real one than the gap without."], "caution": "Some of these results are doubtful; see the notes after them.", "structure": {"cell": {"a": 7.408, "c": 20.535}, "sites": [["Na", "3a", 0, 0, 0], ["Li", "3a", 0, 0, 0.1804], ["Li", "3a", 0, 0, 0.6951], ["As", "3a", 0, 0, 0.5111], ["I", "9b", 0.0085, 0.3355, 0.0994], ["I", "9b", 0.0392, 0.6923, 0.2606]], "relaxed_in": "r²SCAN+rVV10", "starting_structure": "a calculated one from the Alexandria database"}, "values": {"electron_mass_mₑ": 3.4, "electron_masses_by_direction_mₑ": {"in the ab plane": 4.7, "along c": 2.2}, "electron_density_of_states_mass_mₑ": 9.7, "effective_density_of_conduction_states_at_300_K_per_cm3": 7.6e+20, "conduction_bottom_at": "near k = (0.3, −0.14, 0.16)", "distance_to_the_next_conduction_band_eV": 0.0, "hole_mass_mₑ": 2.2, "hole_masses_by_direction_mₑ": {"in the ab plane": 2.8, "along c": 1.5}, "hole_density_of_states_mass_mₑ": 5.6, "effective_density_of_valence_states_at_300_K_per_cm3": 3.3e+20, "valence_top_at": "near k = (0.3, −0.14, 0.16)", "distance_to_the_next_valence_band_eV": 0.07}, "ground_state": {"method": "r²SCAN+rVV10", "program": "dft", "energy_above_hull_meV_per_atom": 40, "magnetic_order": "none"}, "notes_on_the_results": {"on_the_method": {"known_error": "We have no test on bands as narrow as its electrons', whose masses depend strongly on the functional, and whose real carriers often hop as small polarons, while in our tests the holes' masses of nine semiconductors were 13% off HSE06's."}}, "run_times": {"this_property": ["r²SCAN+rVV10 single point with band energies, 2 runs (10 atoms, 3×3×3 k-mesh): 11 s (bands at 2 k-points) and 20 s (bands at 35 k-points) on 4 vCPUs (Intel Xeon).", "r²SCAN+rVV10 single point with band energies, 4 runs (10 atoms, 3×3×3 k-mesh): from 11 s (bands at 271 k-points) to 37 s (bands at 320 k-points) on 16 vCPUs, summing to 1.7 min.", "BoltzTraP2, band interpolation and Boltzmann transport (10 atoms, 8 bands, 537 irreducible k-points): 8 s on 4 vCPUs (AMD EPYC).", "Together these used 30 vCPU-minutes."]}}